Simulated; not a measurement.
{"formula": "La8Bi5Sb", "space_group": "I-4", "property": "magnetic ground state among collinear orders", "method": {"name": "r²SCAN+rVV10", "program": "dft", "known_error": "On metals with no moment on V to Ni or in an f shell in our tests, it told rightly whether a magnet has a net moment or is an antiferromagnet in 4 of 7, gave moments to 7 of 18 that have no magnetic order, and made weak magnets' moments several times too large. Its competing phases and elements may have used any of our builds. Put on one zero, their energies agreed within 0.13 meV per atom in nine of ten, but about one magnetic run in fifty ended in another state."}, "notes": ["The moments are spins alone, and a site's is that within a sphere whose radius is about 0.4 of its atom's shortest bond.", "A label such as La1 counts that element's sites, in the structure's order.", "The values with spin–orbit coupling rest on a further run, with no atom moved and the spins started along c. All the others leave it out."], "caution": "Some of these results are doubtful; see the notes after them.", "values": {"magnetic_order": "ferromagnetic", "kind_of_order_is_decided_in_this_method": true, "net_moment_μB_per_formula_unit": 4.77, "magnetisation_T": 0.12, "site_moments_μB": {"La1": 0.27, "La2": 0.24}, "spin_polarisation_at_fermi_level_percent": -18, "with_spin_orbit": {"sizes_of_spin_moments_μB": {"La": 0.25}, "net_spin_moment_μB_per_formula_unit": 4.74}, "without_it_on_the_same_k_points": {"sizes_of_spin_moments_μB": {"La": 0.25}, "net_spin_moment_μB_per_formula_unit": 4.69}, "list_of_orders": [{"order": "parallel spins", "energy_meV_per_magnetic_atom": 0}, {"order": "no moments", "energy_meV_per_magnetic_atom": 8.6}]}, "structure": {"cell": {"a": 9.824, "c": 9.844}, "sites": [["La", "8g", 0.0696, 0.3217, 0.9476], ["La", "8g", 0.0712, 0.1838, 0.3031], ["Bi", "2a", 0, 0, 0], ["Bi", "8g", 0.1231, 0.2487, 0.6259], ["Sb", "2c", 0, 0.5, 0.25]], "relaxed_in": "r²SCAN+rVV10", "starting_structure": "a calculated one from the Alexandria database"}, "ground_state": {"method": "r²SCAN+rVV10", "program": "dft", "energy_above_hull_meV_per_atom": 17}, "notes_on_the_results": {"notes": ["By their coarse meshes of k-points, the list's energies can be several meV off.", "The polarisation is averaged over about 0.1 eV, and is negative since it favours the minority spin.", "DFT often gives a metal weak moments that the real one lacks, so this one's may not be real.", "This is the lowest state found from 12 collinear starts. The list's distances and energies, per La, are from rougher runs with fewer k-points, on the structure relaxed from parallel spins. With the two compared states relaxed and with the full k-points, the best other state lies 7.7 meV per La higher."]}}